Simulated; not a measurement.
{"formula": "BeCr2Se4", "space_group": "Fd-3m", "property": "electric field gradients and quadrupole couplings", "method": {"name": "r²SCAN", "program": "dft", "known_error": "In our tests on 74 crystals, none a known magnet or with a U, 83 quadrupole couplings lay typically 10% from the measured ones, but small ones can be far off, and in four salts with nearly degenerate d orbitals Fe's Mössbauer splittings were mostly 1.6 to 3 times too large."}, "notes": ["The gradients are for atoms at rest. Vzz is the tensor's principal value of largest size. A coupling is the size of eQVzz/h, for the isotope's tabulated quadrupole moment Q (Stone, IAEA, INDC(NDS)-0833, 2021).", "The gradients are those of the magnetic state, whose order, uneven filling of the orbitals or slight distortion can give a site a gradient or an asymmetry that the structure's symmetry forbids. Where it makes a site's atoms differ, the largest is given. An NQR line leaves out the hyperfine field of that order, which would split it.", "The remaining notes are on the crystal's structure and ground state.", "r²SCAN can choose the wrong magnetic order, or give one to a crystal that really has none."], "caution": "The crystal's structure or ground state is in some doubt; see the notes after the results.", "values": {"sites": {"Be": {"Vzz_1e21_V_per_m2": 0.013, "asymmetry": 0.0, "isotope": "9Be", "quadrupole_coupling_size_MHz": 0.016, "highest_NQR_line_MHz": 0.008}, "Cr": {"Vzz_1e21_V_per_m2": 0.23, "asymmetry": 0.53, "Vzz_axis": "along ⟨110⟩", "isotope": "53Cr", "quadrupole_coupling_size_MHz": 0.83, "highest_NQR_line_MHz": 0.434}, "Se": {"Vzz_1e21_V_per_m2": 6.36, "asymmetry": 0.08}}}, "structure": {"origin_choice": 2, "cell": {"a": 10.235}, "sites": [["Be", "8a", 0.125, 0.125, 0.125], ["Cr", "16d", 0.5, 0.5, 0.5], ["Se", "32e", 0.2532, 0.2532, 0.2532]], "relaxed_in": "r²SCAN", "starting_structure": "a calculated one, made by putting other elements into a structure from the Materials Project or the Crystallography Open Database and relaxing it with the learned potential PET-OMat"}, "ground_state": {"method": "r²SCAN", "program": "dft", "energy_above_hull_meV_per_atom": 4, "magnetic_order": "antiferromagnetic"}, "notes_on_the_results": {"notes": ["By Löwdin's projections, Cr's d orbitals hold 4.74 electrons, and dxy + dx²−y² − (dxz + dyz)/2 − dz² is +0.02, with z along the axis of Vzz. These counts move charge from anions to cations, so they compare only between sites with like neighbours, and to about 0.03 electron. A positive imbalance makes Vzz more positive, but uneven p orbitals, which aren't counted, often outweigh it.", "The remaining notes are on the crystal's structure and ground state.", "In its magnetic order, a distortion shifts atoms by up to 0.02 Å, which is averaged out in the structure that is given.", "Without a U, the gap in r²SCAN of a compound with moments on an open d shell can be several times too narrow."]}, "run_times": {"this_property": ["r²SCAN single point with electric field gradients (28 atoms, 108 k-points, spin-polarised): 2.8 min on 16 vCPUs (Intel Xeon).", "r²SCAN single point (28 atoms, 108 k-points, spin-polarised): 77 s on 16 vCPUs (AMD EPYC).", "Together these used 66 vCPU-minutes."]}}